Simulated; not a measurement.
{"subject": "Segregation of Ru in place of Si to the (211) twin boundary of MoSi2 (C11b)", "series": ["Guests in place of Si at the (211) twin boundary of MoSi2 (C11b), in which the guest changes", "Ru in place of Si at the grain boundaries of MoSi2 (C11b), in which the boundary changes"], "method": "Plane-wave PAW r²SCAN, at a cutoff of 450 eV, with no spin–orbit coupling, zero-point energy or entropy. The periodic cell has 162 sites and one guest for every 0.85 nm² of the boundary, 8.4 Å from its images. Its size is fixed, and its second boundary, whose atoms are held, is 12.9 Å away. The learned potential PET-MAD proposed forms at the boundary from 46 starts. r²SCAN relaxed 6 of those forms, mostly the likeliest to be lowest. The perfect crystal, in a cell of 81 sites, was searched likewise. Throughout, the perfect crystal included, the guest replaces one Si atom. It may prefer another sort of site, which isn't compared here. A guest beside a vacancy wasn't tried, and a large one may lie lower there. Relaxations ran to 0.015 eV/Å, looser than the program's default, on 4 k-points with a Gaussian smearing of 0.25 eV. Each energy is a single point on 27 k-points, at a smearing of 0.15 eV, with a search for lower electronic states, extrapolated to no smearing. In those the program solves a few k-points and interpolates to the rest, which isn't its default, and the search's trials take a coarser mesh. The other cells' meshes are about as dense. The other methods are such single points on r²SCAN's lowest structures, scaled to their own volume of MoSi2: PBEsol (360 eV, lengths × 0.9978) and RPBE (360 eV, lengths × 1.0101). Neighbours are an element's atoms up to 1.25 times as far as its nearest. A segregation energy is a form's energy less that of the guest's lowest form in the perfect crystal, so a negative one means that the boundary binds it. The perfect crystal's lowest form was also relaxed in r²SCAN in a cell of 432 sites. That changes its lowest energy by -0.01 eV in r²SCAN, +0.01 eV in PBEsol and +0.00 eV in RPBE, and the segregation energies count from there. Whether the guest would dissolve or precipitate isn't tested.", "known_errors": "In our tests on 6 cases in conducting compounds, twice the area moved the lowest segregation energy by 0.03 eV on average (3% of the mean size, and at most 0.05 eV), and the change in the work of separation by 0.02 eV on average (2% of the mean size, and at most 0.03 eV). Harder searches on other potentials found a form over 0.05 eV lower, in the bulk or at the boundary, in 1 of 20 random cases, and on the faces in 1 of 20. The wider cells were of NiAl, RuAl and TiN, the searches were in those, ZrN and TaN, and neither had a silicide or an antisite. In MoSi2 and WSi2 a defect's energy can converge slowly with the cell's size. So a weak binding's sign may differ at a lower coverage. ", "lab_check": "Too few measurements could be compared to pass or fail our segregation energies in conducting compounds. Against the only one, a loosely measured free energy in NiAl, r²SCAN bound the guest too strongly, by 438% of the measured size.", "clean_boundary": {"method": "r²SCAN", "crystal": "C11b", "disorientation_deg": 42.11, "energy_J_m2": 1.551, "excess_volume_A": 0.22, "work_of_separation_J_m2": 3.24, "roomiest_hole_radius_A": 2.23, "roomiest_hole_radius_in_the_bulk_A": 1.73, "repeat_in_coincidence_cells": 1, "found_by": "A search of 886 trials on interatomic potentials, ranked by the learned PET-MAD, varied the grains' slide, the boundary's number of atoms and its repeat, at the crystal's composition. r²SCAN relaxed the lowest candidates, and this is the lowest of those that ended soundly, or the simplest that ties with it."}, "doubts": ["Some of these results are doubtful; see the notes after them."], "in_the_perfect_crystal": [{"form": "in place of Si", "r²SCAN": {"site_without_the_guest": {"neighbours": "9 Si at a mean 2.88 Å and 5 Mo at a mean 2.60 Å", "Voronoi_volume_A3": 13.4}, "guest_to_neighbours_A": {"Mo": [2.49, 2.73, 2.73, 2.73, 2.73], "Si": [2.53, 2.53, 2.53, 2.53, 2.71]}, "guest_Voronoi_volume_A3": 13.4, "largest_move_of_the_host_A": 0.06, "guest_Bader_charge_e": -0.48, "guest_Hirshfeld_moment_muB": 0.0}, "PBEsol": {"guest_Hirshfeld_moment_muB": 0.0}, "RPBE": {"guest_Hirshfeld_moment_muB": 0.0}}], "at_the_boundary": [{"form": "off its site, on the plane, with one Si site (the tightest) left empty 1.6 Å away", "such_places_per_nm2": 3.51, "r²SCAN": {"site_without_the_guest": {"neighbours": "5 Si at a mean 2.58 Å and 4 Mo at a mean 2.48 Å", "Voronoi_volume_A3": 13.2}, "guest_off_that_site_A": 1.56, "guest_to_neighbours_A": {"Si": [2.29, 2.3, 2.32, 2.32], "Mo": [2.62, 2.64, 2.65, 2.95, 2.95]}, "guest_Voronoi_volume_A3": 13.7, "largest_move_of_the_host_A": 0.21, "guest_Bader_charge_e": -1.49, "guest_Hirshfeld_moment_muB": 0.0, "segregation_energy_eV": -2.83}, "PBEsol": {"guest_Hirshfeld_moment_muB": 0.0}, "RPBE": {"guest_Hirshfeld_moment_muB": 0.0}}, {"form": "in place of Si, on the plane (the roomiest site)", "such_places_per_nm2": 3.51, "r²SCAN": {"site_without_the_guest": {"neighbours": "5 Si at a mean 2.67 Å and 6 Mo at a mean 2.85 Å", "Voronoi_volume_A3": 15.3}, "guest_to_neighbours_A": {"Si": [2.51, 2.52, 2.52, 2.72, 2.72], "Mo": [2.65, 2.65, 2.73, 3.03, 3.13, 3.13]}, "guest_Voronoi_volume_A3": 15.0, "largest_move_of_the_host_A": 0.16, "guest_Bader_charge_e": -0.49, "guest_Hirshfeld_moment_muB": 0.0, "segregation_energy_eV": -2.59}}, {"form": "in place of Si, 0.7 Å from the plane", "such_places_per_nm2": 7.03, "r²SCAN": {"site_without_the_guest": {"neighbours": "7 Si at a mean 2.73 Å and 4 Mo at a mean 2.59 Å", "Voronoi_volume_A3": 13.9}, "guest_off_that_site_A": 0.69, "guest_to_neighbours_A": {"Si": [2.18, 2.54, 2.55, 2.55], "Mo": [2.67, 2.71, 2.91, 3.02, 3.21, 3.22]}, "guest_Voronoi_volume_A3": 14.5, "largest_move_of_the_host_A": 0.39, "guest_Bader_charge_e": -0.87, "guest_Hirshfeld_moment_muB": 0.0, "segregation_energy_eV": -2.17}}, {"form": "in place of Si, 1.6 Å from the plane", "such_places_per_nm2": 7.03, "r²SCAN": {"site_without_the_guest": {"neighbours": "8 Si at a mean 2.84 Å and 5 Mo at a mean 2.63 Å", "Voronoi_volume_A3": 13.9}, "guest_off_that_site_A": 1.21, "guest_to_neighbours_A": {"Si": [2.33, 2.36, 2.48, 2.5, 2.66], "Mo": [2.49, 2.61, 3.04]}, "guest_Voronoi_volume_A3": 14.5, "largest_move_of_the_host_A": 0.44, "guest_Bader_charge_e": -0.88, "guest_Hirshfeld_moment_muB": 0.0, "segregation_energy_eV": -1.87}}, {"form": "in place of Si, 2.0 Å from the plane", "such_places_per_nm2": 7.03, "r²SCAN": {"site_without_the_guest": {"neighbours": "5 Si at a mean 2.57 Å and 5 Mo at a mean 2.61 Å", "Voronoi_volume_A3": 13.3}, "guest_to_neighbours_A": {"Si": [2.33, 2.51, 2.59, 2.6, 2.66], "Mo": [2.54, 2.63, 2.71, 2.74, 2.86]}, "guest_Voronoi_volume_A3": 13.7, "largest_move_of_the_host_A": 0.19, "guest_Bader_charge_e": -0.72, "guest_Hirshfeld_moment_muB": 0.0, "segregation_energy_eV": -1.57}}], "lowest_form": {"segregation_energy_eV": {"r²SCAN": -2.83, "PBEsol": -2.63, "RPBE": -2.56}, "agreement": "The methods agree on the sign. In r²SCAN, PBEsol and RPBE the boundary binds the guest. They span 0.27 eV, or 10% of the largest."}, "cohesion": {"method": "The cell is parted at the weakest cut that was found for the clean boundary (others may be as weak) by 13 Å of vacuum, with a dipole correction, and relaxed. The change in the work of separation is the guest's energy on the faces less that in its lowest form at the boundary (Rice and Wang's measure), so a positive one strengthens it and a negative one embrittles it. This is ideal brittle parting, with no plasticity, and it matters only as far as the guest gathers there. r²SCAN relaxed 4 of the potential's forms on the faces.", "lab_check": "Too few measurements could be compared to pass or fail our changes to cohesion in conducting compounds. r²SCAN had the right sign for 0 of 2 guests that mechanical tests find to strengthen NiAl's boundaries, or for 2 of 2 with the guest left where the cut finds it. No other compound was checked.", "with_the_guest_in_its_lowest_form_on_or_just_under_either_face": {"form": "in place of Si, 0.9 Å beneath the outermost plane of a face that ends in Mo and Si, though open to the vacuum", "r²SCAN": {"site_without_the_guest": {"neighbours": "5 Si at a mean 2.70 Å and 4 Mo at a mean 2.60 Å"}, "guest_off_that_site_A": 0.5, "guest_to_neighbours_A": {"Mo": [2.51, 2.63, 2.69, 2.99], "Si": [2.62, 2.63, 2.66, 2.73, 2.97]}, "largest_move_of_the_host_A": 0.28, "guest_Bader_charge_e": -0.35, "guest_Hirshfeld_moment_muB": 0.0, "change_in_work_function_eV": 0.08, "segregation_energy_eV": -2.94}, "PBEsol": {"guest_Hirshfeld_moment_muB": 0.0}, "RPBE": {"guest_Hirshfeld_moment_muB": 0.0}, "change_in_work_of_separation_eV_per_guest": {"r²SCAN": -0.11, "PBEsol": -0.16, "RPBE": -0.13}, "at_this_coverage": {"r²SCAN": {"J_m2": -0.02, "percent_of_the_clean_work": -0.6}}, "agreement": "The methods agree on the sign. In r²SCAN, PBEsol and RPBE it lowers the work of separation of the boundary. They span 0.05 eV, or 31% of the largest."}, "with_the_guest_left_where_that_cut_finds_it": {"form": "in place of Si, 0.2 Å beneath the outermost plane of a face that ends in Mo and Si", "r²SCAN": {"site_without_the_guest": {"neighbours": "3 Si at a mean 2.68 Å and 3 Mo at a mean 2.57 Å"}, "guest_off_that_site_A": 1.39, "guest_to_neighbours_A": {"Si": [2.27, 2.33], "Mo": [2.56, 2.59, 3.04]}, "largest_move_of_the_host_A": 0.23, "guest_Bader_charge_e": -0.95, "guest_Hirshfeld_moment_muB": 0.22, "change_in_work_function_eV": -0.12, "segregation_energy_eV": -1.7}, "PBEsol": {"guest_Hirshfeld_moment_muB": 0.0}, "RPBE": {"guest_Hirshfeld_moment_muB": 0.0}, "change_in_work_of_separation_eV_per_guest": {"r²SCAN": 1.12, "PBEsol": 1.17, "RPBE": 1.03}, "at_this_coverage": {"r²SCAN": {"J_m2": 0.21, "percent_of_the_clean_work": 6.5}}, "agreement": "The methods agree on the sign. In r²SCAN, PBEsol and RPBE it raises the work of this parting, which isn't the easiest. They span 0.14 eV, or 12% of the largest."}}, "structure": {"about": "The lowest form at the boundary, relaxed in r²SCAN, in Å, from the guest outwards. The boundary is normal to z.", "cell": [[9.307, 3.974, 0.0], [-2.864, 7.948, 0.0], [0.0, 0.0, 25.791]], "atoms": "Ru 0.00 0.00 0.00; Si -0.67 0.52 -2.13; Si -0.67 0.52 2.13; Si 1.85 -0.69 -1.22; Si 1.85 -0.69 1.22; Mo -1.38 2.22 0.00; Mo -0.52 -2.07 -1.57; Mo -0.52 -2.07 1.57; Mo 1.62 1.90 -1.56; Mo 1.63 1.90 1.56; Si 1.34 -3.12 0.00; Si 0.65 3.58 0.00; Si 3.52 0.93 0.00; Si -2.71 -0.89 -2.35; Si -2.71 -0.89 2.35; Si -3.68 0.85 0.00; Si -0.58 3.08 -2.43; Si -0.58 3.08 2.43; Mo -3.52 -1.84 0.00; Si 0.19 -1.17 -3.85; Si 0.19 -1.17 3.85; Si 2.36 0.28 -3.43; Si 2.36 0.28 3.43; Mo 3.76 -1.90 0.00; Mo -2.69 1.69 -2.98; Mo -2.69 1.69 2.98; Mo 2.36 -2.31 -2.97; Mo 2.37 -2.31 2.97; Mo 0.19 1.41 -4.35; Mo 0.19 1.41 4.35; Si -2.65 -3.40 -1.97; Si -2.65 -3.40 1.97; Si -0.51 -4.63 -1.23; Si -0.51 -4.63 1.24; Si 0.21 -3.68 -3.41; Si 0.21 -3.69 3.42; Si 1.64 4.50 -2.00; Si 1.64 4.50 2.01; Si 4.49 -0.90 -2.45; Si 4.49 -0.90 2.46; Si 3.81 3.31 -1.24; Si 3.81 3.31 1.24; Si -1.97 0.00 -4.83; Si -1.97 0.00 4.83; Si 2.33 2.81 -3.86; Si 2.33 2.81 3.86; Mo -1.96 -2.56 -4.35; Mo -1.96 -2.56 4.35; Mo 4.49 1.68 -2.97; Mo 4.49 1.68 2.97; Si -3.63 -4.34 0.00; Si -4.79 0.28 -3.42; Si -4.79 0.28 3.43; Mo -5.55 1.91 -1.57; Mo -5.55 1.91 1.57; Si -1.97 2.55 -5.26; Si -1.97 2.55 5.26; Si 3.05 -1.43 -5.26; Si 3.05 -1.43 5.26; Si 0.20 3.97 -4.83; Si 0.20 3.97 4.83; Si 0.90 -0.24 -6.22; Si 0.90 -0.24 6.22; Mo 0.90 -2.82 -5.76; Mo 0.91 -2.82 5.76; Mo 3.05 1.15 -5.77; Mo 3.05 1.15 5.77; Si -1.98 -5.12 -3.85; Si -1.98 -5.12 3.85; Si -4.11 -1.42 -5.26; Si -4.11 -1.43 5.26; Si -1.25 -1.68 -6.68; Si -1.25 -1.68 6.68; Si 5.21 0.01 -4.83; Si 5.21 0.01 4.83; Si 0.90 2.29 -6.69; Si 0.90 2.29 6.69; Mo -4.11 1.16 -5.77; Mo -4.11 1.15 5.77; Mo 2.34 5.39 -4.35; Mo 2.34 5.39 4.35; Mo -1.24 0.90 -7.15; Mo -1.24 0.90 7.15; Si -1.25 -4.21 -6.21; Si -1.25 -4.21 6.21; Si 3.05 3.73 -6.22; Si 3.05 3.73 6.22; Si -3.38 -0.50 -7.64; Si -3.38 -0.50 7.64; Si 1.61 -1.93 -8.07; Si 1.61 -1.93 8.07; Si -1.24 3.48 -7.65; Si -1.24 3.48 7.65; Mo -3.39 -3.08 -7.15; Mo -3.39 -3.08 7.16; Si 3.78 -0.50 -7.65; Si 3.78 -0.50 7.65; Mo 0.91 4.87 -7.16; Mo 0.91 4.87 7.16; Mo 1.62 0.63 -8.57; Mo 1.62 0.63 8.57; Si -3.40 2.05 -8.07; Si -3.40 2.05 8.07; Si 5.91 -1.68 -6.68; Si 5.91 -1.68 6.69; Si -0.52 -0.76 -9.05; Si -0.52 -0.76 9.05; Si 3.76 2.04 -8.07; Si 3.76 2.04 8.07; Mo -0.53 -3.34 -8.57; Mo -0.53 -3.34 8.57; Si -0.55 1.77 -9.47; Si -0.55 1.77 9.47; Si 1.63 3.21 -9.05; Si 1.63 3.21 9.05; Si -2.70 -2.21 -9.47; Si -2.70 -2.21 9.47; Mo -5.54 0.63 -8.57; Mo -5.54 0.63 8.57; Mo -2.69 0.38 -9.96; Mo -2.69 0.38 9.96; Si -2.67 -4.74 -9.05; Si -2.67 -4.74 9.05; Si 4.46 -2.21 -9.47; Si 4.46 -2.21 9.47; Si 2.37 -1.03 -10.45; Si 2.37 -1.03 10.45; Mo -0.54 4.35 -9.96; Mo -0.54 4.35 9.96; Mo 4.47 0.38 -9.96; Mo 4.47 0.38 9.96; Si -2.64 2.95 -10.45; Si -2.64 2.95 10.45; Si 0.19 -2.47 -10.90; Si 0.19 -2.47 10.91; Si 2.34 1.51 -10.90; Si 2.34 1.51 10.91; Mo 0.20 0.13 -11.33; Mo 0.20 0.13 11.33; Si -4.79 -1.03 -10.45; Si -4.79 -1.03 10.45; Si -1.99 -1.26 -11.67; Si -1.99 -1.26 11.67; Si 0.16 2.72 -11.67; Si 0.16 2.72 11.67; Si -4.82 1.51 -10.90; Si -4.82 1.51 10.91; Mo -1.95 -3.84 -11.33; Mo -1.95 -3.84 11.33; Mo 2.35 4.11 -11.33; Mo 2.35 4.11 11.33; Si 5.17 -1.26 -11.67; Si 5.17 -1.26 11.67; Si 1.17 -1.54 -12.89; Si -1.64 1.15 -12.89; Mo 3.13 -0.06 -12.89; Mo -4.03 -0.06 -12.89; Si 3.32 2.44 -12.89; Mo 0.98 -4.03 -12.89; Si 3.37 -2.82 -12.89; Si -3.84 2.44 -12.89; Si -3.79 -2.82 -12.89"}, "notes_on_the_results": {"doubts": ["In the perfect crystal's larger cell, r²SCAN's final single point has forces of up to 0.28 eV/Å, so that form may lie somewhat lower."]}, "run_times": ["relaxations with the learned potential PET-MAD, which propose the guest's sites, 3 runs (81 to 162 atoms): 53 to 248 s each on 16 vCPUs (AMD EPYC).", "r²SCAN relaxation, 17 runs (81 to 162 atoms): 65 to 850 s each on 8 vCPUs (AMD EPYC, AMD EPYC 9755, Intel Xeon, Intel Xeon 6975P-C).", "r²SCAN single point, with a search for lower electronic states, in the DFT code, 4 runs (81 atoms): 231 to 459 s each on 8 vCPUs (AMD EPYC).", "PBEsol stresses of the perfect crystal, for its lattice, in the DFT code (3 atoms): 20 s on 16 vCPUs (AMD EPYC).", "PBEsol single point, with a search for lower electronic states, in the DFT code, 4 runs (81 atoms): 105 to 170 s each on 8 vCPUs (AMD EPYC).", "RPBE stresses of the perfect crystal, for its lattice, in the DFT code (3 atoms): 19 s on 16 vCPUs (AMD EPYC).", "RPBE single point, with a search for lower electronic states, in the DFT code, 4 runs (81 atoms): 97 to 196 s each on 8 vCPUs (AMD EPYC, Intel Xeon).", "r²SCAN single point, with a search for lower electronic states, in the DFT code, 2 runs (162 atoms): 27 to 47 s each on one H200.", "r²SCAN single point, with a search for lower electronic states, in the DFT code, 5 runs (162 atoms): 467 to 1,544 s each on 16 vCPUs (AMD EPYC, Intel Xeon).", "PBEsol single point, with a search for lower electronic states, in the DFT code, 5 runs (162 to 432 atoms): 24 to 35 s each on one H100.", "PBEsol single point, with a search for lower electronic states, in the DFT code, 2 runs (162 atoms): 451 to 637 s each on 16 vCPUs (Intel Xeon).", "RPBE single point, with a search for lower electronic states, in the DFT code, 5 runs (162 to 432 atoms): 22 to 36 s each on one H100.", "RPBE single point, with a search for lower electronic states, in the DFT code, 2 runs (162 atoms): 394 to 823 s each on 16 vCPUs (Intel Xeon).", "r²SCAN single point, with a search for lower electronic states, in the DFT code, 4 runs (162 to 432 atoms): 50 to 103 s each on one H100.", "rev-vdW-DF2 stresses of the perfect crystal, for its lattice, in the DFT code (3 atoms): 36 s on 16 vCPUs (Intel Xeon).", "rev-vdW-DF2 single point, with a search for lower electronic states, in the DFT code, 2 runs (81 atoms): 126 to 135 s each on 8 vCPUs (AMD EPYC).", "r²SCAN relaxation (432 atoms): 24 s on one H100.", "rev-vdW-DF2 single point, with a search for lower electronic states, in the DFT code, 2 runs (432 atoms): 25 to 35 s each on one H100."]}